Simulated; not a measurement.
{"formula": "TbCuB5O10", "space_group": "Ibam", "property": "magnetic ordering temperature, exchange couplings and magnons", "method": {"name": "r²SCAN+U (U = 3 eV on Cu) fit to collinear orders' energies, with a classical Monte Carlo", "program": "Our DFT code and UppASD 6.0.2", "known_error": "Our tests had too few crystals with such spins to give its error."}, "notes": ["These values belong to the calculated collinear order, which may well not be the real one, and another order would have others.", "The couplings are from the energies of collinear orders, with the relaxed crystal held. 15 runs were made, in cells of up to 68 atoms. The k-meshes have 15 to 32 points.", "Without a U, this fit gave KCuF₃ five times its measured temperature, so with spins on Cu its temperatures may be far too high.", "The remaining notes are on the crystal's structure and ground state.", "A measured crystal that otherwise matches it is reported with a distortion to a lower symmetry, which the calculated one lacks.", "Tb is calculated as trivalent, with its 4f electrons held in the core, so their moment and levels are left out. Its PAW file is pslibrary's, regenerated with an added f projector that was set by agreement with VASP.", "Tb's filled 4f level can really lie above the anions' bands, and narrow the gap greatly.", "In our tests on ten oxides and oxychlorides of divalent Cu, the gap in r²SCAN with a U missed measured ones by 0.4 eV on average, and was from 1.0 too narrow to 0.4 too wide.", "r²SCAN+U can choose the wrong magnetic order, or give one to a crystal that really has none."], "caution": "The crystal's structure or ground state is in some doubt; see the notes after the results.", "values": {"curie_temperature_without_4f_moments_K": null}, "structure": {"cell": {"a": 6.253, "b": 8.468, "c": 12.719}, "sites": [["Tb", "4a", 0, 0, 0.25], ["Cu", "4c", 0, 0, 0], ["B", "4b", 0.5, 0, 0.25], ["B", "16k", 0.1163, 0.3105, 0.0979], ["O", "8j", 0.1508, 0.3785, 0], ["O", "16k", 0.0609, 0.1584, 0.1094], ["O", "16k", 0.1485, 0.4059, 0.1856]], "relaxed_in": "r²SCAN+U (U = 3 eV on Cu)", "starting_structure": "a measured one from the Crystallography Open Database"}, "ground_state": {"method": "r²SCAN+U", "program": "our DFT code", "energy_above_hull_meV_per_atom": 27, "magnetic_order_without_4f_moments": "ferromagnetic", "kind_of_order_is_decided_in_this_method": false}, "notes_on_the_results": {"notes": ["They are fitted to E = −Σ J e·e over pairs of unit vectors, so a positive J favours parallel spins. There are 7 couplings, out to 8.9 Å, which take in those of longer bonds. Of the couplings, 1 is too small to tell from none, and taken as none. The fit misses the energies by 0.00 meV per spin, where those energies span 0.04 meV per spin. The spins are Cu 1.0 μB, by the orders' net moments. The 4f spins of Tb are left out, since those electrons are held in the core. So these results are for the other spins alone. In the real crystal the 4f spins couple to those, which can change the order, its temperature and its magnons, most where the other spins' own couplings are weak.", "No coupling reaches 0.01 meV, so its spins are as good as free, and there are no values.", "The remaining notes are on the crystal's structure and ground state.", "The crystal's relaxation began in space group Iba2 with 34 atoms in the primitive cell, and ended within 0.03 Å of the higher symmetry of space group Ibam.", "The magnetic order is undecided, since the lowest states are too close to rank with confidence."]}, "run_times": {"this_property": ["Our DFT code, r²SCAN+U single point, 14 runs (spin-polarised): from 17 s (34 atoms, 32 k-points) to 58 s (68 atoms, 18 k-points) on 16 vCPUs (AMD EPYC), summing to 6.8 min.", "Our DFT code, r²SCAN+U single point (34 atoms, 32 k-points, spin-polarised): 30 s on 4 vCPUs (AMD EPYC).", "Together these used 1.9 vCPU-hours."]}}